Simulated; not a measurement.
{"formula": "La2Zr2O7", "space_group": "C2/m", "property": "electronic permittivity and Born charges", "method": {"name": "HSE06 perturbation theory, with the ions held, on the structure from r²SCAN", "program": "dft", "known_error": "In our tests of HSE06 on 19 crystals without moments, the electronic permittivity was typically 2% from the measured one, and at worst 35% too low."}, "notes": ["The indices and the reflectance, at normal incidence, hold well below the gap and above the vibrations, and the polarisability is by Clausius and Mossotti's relation. A single permittivity is a mean over directions, and the single index and the reflectance follow from the mean electronic permittivity. The principal indices are listed lowest first, and the birefringence is their spread.", "Tensors have x along a and y in the plane of a and b, and a Born tensor is that of the atom at its site's listed position, with a row for each direction of the field. An element's sites are numbered in the structure's order.", "The structure's stability wasn't tested in HSE06.", "The remaining notes are on the crystal's structure and ground state.", "The gap in r²SCAN is typically 20 to 30% too narrow, by our tests."], "values": {"electronic_permittivity": 3.37, "refractive_index": 1.84, "principal_refractive_indices": [1.811, 1.829, 1.868], "birefringence": 0.057, "reflectance_below_the_gap": 0.087, "electronic_polarisability_Å3_per_formula_unit": 21.1, "electronic_permittivity_tensor": [[3.49, 0, -0.03], [0, 3.34, 0], [-0.03, 0, 3.28]], "born_charges_e": [{"site": "La", "mean": 4.06, "tensor": [[4.3, 0, 0.01], [0, 4.13, 0], [-0.02, 0, 3.76]]}, {"site": "Zr", "mean": 4.57, "tensor": [[5.2, 0, -0.22], [0, 4.17, 0], [-0.19, 0, 4.34]]}, {"site": "O1", "mean": -2.53, "tensor": [[-5.06, 0, 1.11], [0, -1.08, 0], [1.36, 0, -1.46]]}, {"site": "O2", "mean": -2.48, "tensor": [[-2.31, 0, -0.66], [0, -1.98, 0], [-0.61, 0, -3.15]]}, {"site": "O3", "mean": -2.44, "tensor": [[-2.33, 0.31, 0.16], [0.39, -2.89, 1.43], [0.07, 1.39, -2.1]]}]}, "structure": {"cell": {"a": 7.189, "b": 10.04, "c": 5.651, "beta": 100.51}, "sites": [["La", "4g", 0, 0.3072, 0], ["Zr", "4i", 0.2531, 0, 0.4023], ["O", "2c", 0, 0, 0.5], ["O", "4i", 0.4412, 0, 0.7195], ["O", "8j", 0.2327, 0.1642, 0.2057]], "relaxed_in": "r²SCAN", "starting_structure": "a calculated one from the Alexandria database"}, "ground_state": {"method": "r²SCAN", "program": "dft", "energy_above_hull_meV_per_atom": 156, "magnetic_order": "none"}, "notes_on_the_results": {"notes": ["The remaining notes are on the crystal's structure and ground state.", "The crystal lies 156 meV per atom above another structure of this formula, a measured one (COD 2002248) in space group Fd-3m."]}, "run_times": {"this_property": ["HSE06 single point (11 atoms, 12 k-points): 8 s on 16 vCPUs (AMD EPYC).", "HSE06 DFPT permittivity and Born charges with their ground state (11 atoms, 12 k-points): 2.1 min on 16 vCPUs (AMD EPYC).", "Together these used 36 vCPU-minutes."]}}